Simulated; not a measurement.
{"formula": "KEuMnH6", "space_group": "F-43m", "property": "Bader charges", "method": {"name": "r²SCAN, with Bader's analysis of the density", "program": "our DFT code", "known_error": "In our tests on over 100 crystals, our DFT code's and VASP's mean charges of an element differed by 0.01 e in the median, and by about 0.3 e at most, in perchlorates, where our DFT code's match a calculation with all the electrons."}, "notes": ["A Bader charge is not an oxidation state: in a salt it's usually smaller, and in an alloy it also counts how the atoms share the space.", "Our own script averages the atoms' charges, and gives any maximum of the density on a bond between two like atoms of a non-metal or metalloid to those atoms.", "The remaining notes are on the crystal's structure and ground state.", "r²SCAN can make the volume of a compound of divalent Eu 5% too small.", "r²SCAN puts europium's filled 4f states too high, so the real gap may be much wider than r²SCAN's.", "r²SCAN can choose the wrong magnetic order, or give one to a crystal that really has none."], "caution": "The crystal's structure or ground state is in some doubt; see the notes after the results.", "structure": {"cell": {"a": 7.561}, "sites": [["K", "4a", 0, 0, 0], ["Eu", "4b", 0.5, 0.5, 0.5], ["Mn", "4c", 0.25, 0.25, 0.25], ["H", "24g", 0.0314, 0.25, 0.25]], "relaxed_in": "r²SCAN", "starting_structure": "a calculated one, made by putting other elements into a structure from the Materials Project or the Crystallography Open Database and relaxing it with the learned potential PET-OMat"}, "values": {"mean_charges_e": {"K": 0.77, "Eu": 1.55, "Mn": 0.89, "H": -0.54}, "mean_basin_volumes_Å3": {"K": 17.7, "Eu": 20.9, "Mn": 10.8, "H": 9.8}}, "ground_state": {"method": "r²SCAN", "program": "our DFT code", "energy_above_hull_meV_per_atom": 31, "magnetic_order": "ferrimagnetic"}, "notes_on_the_results": {"notes": ["The remaining notes are on the crystal's structure and ground state.", "A distortion to a lower symmetry strains the crystal by up to 1.0% and shifts atoms by up to 0.03 Å, which is averaged out in the structure that is given."]}, "run_times": {"this_property": ["Our DFT code, r²SCAN single point with Bader charges (18 atoms, 200 k-points, spin-polarised): 57 s on 16 vCPUs (Intel Xeon)."]}}